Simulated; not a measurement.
{"formula": "MgPd2Au5", "space_group": "Pbam", "property": "optical response and colour of a metal", "method": {"name": "r²SCAN", "program": "dft", "known_error": "In our tests on 21 metals, its reflectance near 633 nm missed the measured one by 4 percentage points in the median, but by 19 to 28 in copper, TiN and AuAl₂, and in an earlier test by 38 in VN."}, "notes": ["The spectrum is that of independent particles, without local fields or spin–orbit coupling. The free electrons' damping isn't calculated, but taken as 0.1 eV. The transitions between bands are smeared by 0.1 eV, and their lifetimes, which would smooth peaks and dips, are left out.", "A reflectance is a flat surface's at normal incidence, and the colour is that of its mirror reflection in daylight. They and ε are means over polarisations. The film is free-standing and has that mean ε, and the sunlight is AM1.5G. The sphere is far smaller than the wavelength, and a value for a range is a mean over photon energy.", "r²SCAN puts the filled d bands of Au too high, so any transitions from them begin too low, in a true metal by some tenths of an eV.", "The lowest plasmon is taken as the first energy at which ε₁ rises through zero with an ε₂ under 2, or under 5 if that zero is sharp."], "structure": {"cell": {"a": 5.74, "b": 11.488, "c": 4.046}, "sites": [["Mg", "2a", 0, 0, 0], ["Pd", "4h", 0.2507, 0.123, 0.5], ["Au", "2c", 0, 0.5, 0], ["Au", "4g", 0.0029, 0.2451, 0], ["Au", "4h", 0.2473, 0.877, 0.5]], "relaxed_in": "r²SCAN", "starting_structure": "a calculated one from the Open Quantum Materials Database"}, "values": {"unscreened_plasma_energy_of_free_electrons_eV": 5.35, "least_unscreened_plasma_energy_over_polarisations_eV": 5.17, "polarisation_of_plasmon_and_onset": "none, as they are those of the mean ε", "lowest_plasmon_eV": null, "interband_onset_eV": null, "reflectance_percent": {"450 nm": 53, "550 nm": 58, "633 nm": 65, "650 nm": 67}, "permittivity_at_633_nm": {"ε1": -9.7, "ε2": 14}, "interband_ε2": {"0.5 eV": 77, "0.75 eV": 65, "1 eV": 41, "1.25 eV": 28, "1.5 eV": 21, "2 eV": 13, "3 eV": 9.8, "5 eV": 4.8}, "plasmonic_quality_−ε1/ε2_at_633_nm": 0.7, "colour_CIELAB": {"L*": 81, "a*": 3, "b*": 5, "C*": 6}, "sunlight_absorbed_by_an_opaque_piece_percent": 32, "daylight_through_a_10_nm_film_percent": 32, "width_of_hyperbolic_range_eV": 0.0, "absorption_of_a_small_sphere_in_water_um2_per_um3": {"400 to 700 nm": 22, "700 to 1350 nm": 4.0}, "mean_interband_ε2_from_800_to_2500_nm": 45}, "ground_state": {"method": "r²SCAN", "program": "dft", "energy_above_hull_meV_per_atom": 0, "magnetic_order": "none"}, "notes_on_the_results": {"notes": ["The free electrons' plasma energy is 5.35 eV (5.3 along a, 5.2 along b and 5.5 along c). The mean ε₁ first rises through zero at 6.03 eV, but with an ε₂ of 4.2 that is too damped to count as a plasmon. With such a loss a zero counts only if its width is under a fifth of its energy, and this one's width is more than that energy. The mean ε has no plasmon up to 24 eV.", "The mean ε₂ of the transitions between bands is already over 1 at 0.3 eV, the lowest energy that is looked at, so no onset is given.", "At 633 nm, depending on the polarisation, it reflects 66% along a, 64% along b and 66% along c, a contrast of 3 points by the unrounded values.", "The absorption of a small sphere of it in water has no strong, clear peak between 0.5 and 5 eV, but rises to 83 μm² per μm³ by 5 eV. The sphere's plasmon needs ε₁ near −3.5 and a small ε₂.", "From 5.75 eV to 6.12 eV, ε₁ is negative for one polarisation and positive for another. But to count as hyperbolic it has to be larger in size than ε₂ in both, and no such range is 0.05 eV wide. Within that stretch it comes nearest at 6.03 eV, where ε is −0.06 + 4.3i along a, 0.06 + 4.3i along b and 0.00 + 4.1i along c."]}, "run_times": {"this_property": ["r²SCAN single point with independent-particle optics (16 atoms, 216 k-points, 244 bands, k·p interpolation between the k-points): 9.8 min on 4 vCPUs (Intel Xeon)."]}}